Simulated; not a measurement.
{"formula": "KTiHF6", "space_group": "P1", "property": "orbital make-up of the electronic states", "method": {"name": "r²SCAN, with Löwdin's projections of the states", "program": "our DFT code", "known_error": "In our tests on 61 crystals, our DFT code and VASP agreed within 0.05 eV on a centre and 1 point on a share nine times in ten, but another choice of orbitals often changes a share by 10 to 60% of itself, and typically moves a centre by 0.1 eV, or by 0.3 for an early metal's d and 0.7 for a metal's p."}, "notes": ["Our DFT code projects the states on free atoms' orbitals, made orthogonal by Löwdin's method, and our own script averages over energy, so counts and shares are approximate.", "A shell's centre is the mean energy of the middle 80% of its filled states, over all its element's atoms, and its marks are the means around their 10% and 90% points. Its count includes its share of the bonds, so a formally empty shell has one too.", "What a shell has below the lowest energy that is counted, as in the 2s bands of N, O and F, is left out, so its count can be short.", "Energies are from the valence-band top, and states are counted down to −12 eV, or −17 for K 3p. A shell may have gaps between its marks, so its centre is a mean and needn't be a level. Weight in a distant band can pull a mark far out, and the centre too.", "The shares of the highest filled and the lowest empty state are means over any states that are degenerate with them. Those within 0.3 eV can differ, since a flatter band nearby can outweigh that state.", "The rest of the states lies in shells that aren't named, such as most elements' outer s, or in no orbital, as between the atoms. Most metals' empty p shells aren't projected on, so their neighbours' counts and shares take in part of that weight.", "The remaining notes are on the crystal's structure and ground state.", "The gap of a halide in r²SCAN is typically 25 to 35% too narrow, by our tests."], "values": {"filled_shells": {"K 3p": {"electrons_per_atom": 6.0, "centre_eV": -8.79, "lower_mark_eV": -8.8, "upper_mark_eV": -8.8}, "Ti 3d": {"electrons_per_atom": 1.8, "centre_eV": -2.43, "lower_mark_eV": -3.0, "upper_mark_eV": -1.6}, "H 1s": {"electrons_per_atom": 0.3, "centre_eV": -5.75, "lower_mark_eV": -5.9, "upper_mark_eV": -5.1}, "F 2p": {"electrons_per_atom": 5.6, "centre_eV": -1.48, "lower_mark_eV": -3.2, "upper_mark_eV": -0.4}}, "shares_within_0.3_eV_of_the_valence_band_top_percent": {"F 2p": 99}, "shares_within_0.3_eV_of_the_conduction_band_bottom_percent": {"Ti 3d": 81, "F 2p": 16, "the rest": 3}, "shares_of_the_highest_filled_state_percent": {"F 2p": 99}, "shares_of_the_lowest_empty_state_percent": {"Ti 3d": 82, "F 2p": 15, "the rest": 3}}, "structure": {"cell": {"a": 4.824, "b": 5.071, "c": 5.7, "alpha": 87.22, "beta": 69.37, "gamma": 84.46}, "sites": [["K", "1a", 0, 0, 0], ["Ti", "1a", 0.278, 0.5525, 0.4083], ["H", "1a", 0.7026, 0.8073, 0.5626], ["F", "1a", 0.0254, 0.4183, 0.6986], ["F", "1a", 0.0992, 0.4507, 0.2022], ["F", "1a", 0.4422, 0.7387, 0.6234], ["F", "1a", 0.4649, 0.7983, 0.1693], ["F", "1a", 0.5556, 0.2844, 0.348], ["F", "1a", 0.9199, 0.8658, 0.5091]], "relaxed_in": "r²SCAN", "starting_structure": "a calculated one from the Alexandria database"}, "ground_state": {"method": "r²SCAN", "program": "our DFT code", "energy_above_hull_meV_per_atom": 30, "magnetic_order": "none"}, "notes_on_the_results": {"notes": ["The highest energy at which K 3p holds most of the states is −8.75 eV, and the next band begins 2.85 eV above that.", "The remaining notes are on the crystal's structure and ground state.", "The crystal lies 30 meV per atom above another structure of this formula, one from OQMD in space group C2/c."]}, "run_times": {"this_property": ["Our DFT code, r²SCAN single point with density of states (9 atoms, 150 k-points, 1,573-point k-mesh for the density of states): 45 s on 16 vCPUs (Intel Xeon)."]}}